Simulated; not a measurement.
{"formula": "La3Al9Ge2", "space_group": "Immm", "property": "Bader charges", "method": {"name": "r²SCAN, with Bader's analysis of the density", "program": "our DFT code", "known_error": "In our tests on over 100 crystals, our DFT code's and VASP's mean charges of an element differed by 0.01 e in the median, and by about 0.3 e at most, in perchlorates, where our DFT code's match a calculation with all the electrons."}, "notes": ["Sites are numbered by element in the order of the structure's list, and are given only where an element's atoms differ by 0.05 e or more.", "A Bader charge is not an oxidation state: in a salt it's usually smaller, and in an alloy it also counts how the atoms share the space.", "Our own script averages the atoms' charges, and gives any maximum of the density on a bond between two like atoms of a non-metal or metalloid to those atoms.", "Electrons between the atoms, as in an electride, count as an atom's unless the density has a maximum there."], "structure": {"cell": {"a": 4.542, "b": 9.923, "c": 13.128}, "sites": [["La", "2a", 0, 0, 0], ["La", "4i", 0, 0, 0.3179], ["Al", "2d", 0.5, 0, 0.5], ["Al", "8l", 0, 0.2714, 0.1396], ["Al", "8l", 0, 0.366, 0.334], ["Ge", "4h", 0, 0.222, 0.5]], "relaxed_in": "r²SCAN", "starting_structure": "a calculated one from the Alexandria database"}, "values": {"mean_charges_e": {"La": 1.28, "Al": -0.11, "Ge": -1.42}, "charges_of_unlike_sites_e": {"Al1": -0.01, "Al2": -0.2, "Al3": -0.05}, "mean_basin_volumes_Å3": {"La": 23.1, "Al": 19.3, "Ge": 26.3}}, "ground_state": {"method": "r²SCAN", "program": "our DFT code", "energy_above_hull_meV_per_atom": 109, "magnetic_order": "none"}, "run_times": {"this_property": ["Our DFT code, r²SCAN single point with Bader charges (14 atoms, 288 k-points): 8 s on 16 vCPUs (AMD EPYC)."]}}